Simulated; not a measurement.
{"what": "the Si 2p and O 1s XPS lines at a defect", "defect": "a vacancy of O", "place": "2.7 Å into the amorphous SiO₂ from interface 1, Si(001) under SiO₂", "stack": "SiO₂ on Si(001) (model 3)", "series": ["XPS lines: the vacancy at site 204 in a stack of SiO₂ on Si(001) (model 3), and in stacks of the same bonding, by the channel's share of Ge", "XPS lines: the vacancy at site 204 in a stack of SiO₂ on Si(001) (model 3), and in stacks of the same bonding, by the stack's biaxial strain", "XPS lines: the O vacancy in a stack of SiO₂ on Si(001) (model 3), by its depth at interface 1, Si(001) under SiO₂"], "model": "The clean cell has 208 atoms and is 10.9 × 10.9 Å in the plane. It repeats 18 Å of Si and 12 Å of amorphous SiO₂, with no vacuum. In the plane the Si has r²SCAN's lattice constant (a = 5.444 Å). The film is one small, fully bonded network of about 2.2 g/cm³, which stands in for the glass. The channel's atoms with one, two and three bonds to O number 2, 5 and 2 at interface 1, and 2, 5 and 0 at interface 2. The cell is one of 48 networks that were annealed by switching bonds under a model of springs, with six H atoms on chosen sorts of site. The learned potential PET-MAD relaxed the lowest, and r²SCAN chose among eight for a low energy, a clean gap, a small field in the channel and a usual density. The cell was aged until 47 anneals and pushes with PET-MAD proposed nothing that r²SCAN put 0.01 eV lower. r²SCAN then relaxed its atoms and its period. A real interface has many local structures, and this is only one. The disorder of so small a cell leaves a built-in field of about 0.5 V/nm in the film, in HSE06, which shifts its levels with depth.", "method": "XPS binding energies by ΔSCF in VASP 6.6.1, with plane waves to 420 eV and PAW potentials, in the screened hybrid HSE06, the meta-GGA r²SCAN and the GGA PBEsol, each self-consistent. A binding energy is the total energy with one core electron taken from one atom, less the ground state's, with the atoms held. The valence electrons relax about the hole. The hole is spherical and has no spin, and the other core electrons are frozen, so there are no multiplets, spin–orbit splittings, satellites or widths. The structures were relaxed beforehand in our DFT code's HSE06. The runs have the one k-point (¼, ¼, ¼). The electron leaves the cell, and the hole's periodic images are removed by this study's own solution of Komsa and Pasquarello's model, with the layers' calculated optical permittivities. That leaves a lone hole at its nearest interface, with the thick layer on each side going on for ever, and with any layer of under 8.5 Å between them as it is. No layer has free carriers. The defect has the lowest form that a search found near its site, from starts that were built by rule or proposed by learned potentials. It's named as it was built, and its bonds show what it became. Only a few of the added and near atoms have a hole. Most near ones were picked for a bond to an added atom or for the largest change of their potential in our DFT code, so they aren't typical. Each charge has the spin that a search for lower electronic states found in our DFT code, and keeps it with the hole. Of the charges that stayed at the defect, those given are up to three that HSE06 has lowest as the Fermi level crosses the gap of Si, with the one at its top, and the neutral one of a bare O vacancy. None under −4 was tried, and those over +4 only for some impurities and added protons. The defect's own images are removed by that model too, with static permittivities, and its cell is lined up with the clean stack at the far atoms. The PAW files are H, O and Si_GW. VASP's warning from BRMIX comes once, as a charged cell's run starts from neutral atoms' densities, and is harmless there. Where mixing didn't settle, a run went on by direct minimisation, and any error from FEXCP is that first try's.", "known_errors": "Against measurements, this study's HSE06 values (r²SCAN's at metals) were off on average by 0.32 eV (28.4%) in 55 shifts of atoms at interfaces or defects (with the right sign in 50 of the 51 of 0.3 eV or more), 0.33 eV (12.1%) in 16 shifts between layers (with the right sign in 16 of the 16 of 0.3 eV or more) and 0.42 eV (42% of a typical shift of 1 eV) in 38 lines counted from another element's or from a metal's Fermi level. Our marks are 25% with nine right signs in ten for each of the first two groups, and 0.5 eV for the third. By those, the first misses. Without GeO₂'s values, whose miss led us to change Ge's PAW file, the first group was 0.29 eV (26.6%) off, and the first misses. 49 more measured values have no calculated one. A measured peak's assignment to a bonding is itself often inferred, and some were measured on another shell, as Ga's and Ge's 3d. Of the shifts in the first two groups, Si's 36 were 0.20 eV (10.8%) off; O's 12 were 0.50 eV (32.1%) off. As a test of the frozen core, HSE06's shifts between gas molecules were set against all-electron ΔSCF in PySCF: Si 2p was, on average over 5 shifts, 0.26 eV (12%) too large; O 1s was, on average over 15 shifts, 0.02 eV (1%) off. In r²SCAN, a cell of twice the area moved six shifts in three clean stacks by up to 0.04 eV (4% of a shift of 1 eV), and a 4 × 4 mesh of k-points by up to 0.01. A shift between two layers includes this model's interface dipole. Its error can only be judged from the band offsets, which have the functional's own error too. In our DFT code's HSE06 its barrier for holes from Si into amorphous SiO₂, as a mean over its interfaces, is 0.69 eV (15%) under the median of 4 laboratories' measurements. Over this study's defects the size checks average 0.02, 0.03 and 0.07 eV at charges 0, ±1 and ±2 (about 9, 3 and 6% of the initial-state changes), though far-reaching forms have none. At ±3 and ±4, where few have one, the correction for the defect's images averages 0.4 eV (25%). No higher charge has one, so those are the least sure. ", "conventions": "A shift is positive where the binding energy is higher, and counts from a layer's mean line in the clean stack: Si 2p from that of the Si and O 1s from that of the amorphous SiO₂. A mean line is that of the layer's regular inner atoms, with their mean initial state and the mean screening of up to three of them. A shift's initial-state part is that of the core's Kohn–Sham level in the ground state, and its final-state part is the rest, which comes from how the hole is screened. Each binding energy is calculated as a difference from the same line in a gas, and put on an absolute scale by the measured Si 2p at 107.3 eV in SiH₄ (as given in Ozaki, arXiv:1607.05544, 2016) and O 1s at 539.9 eV in H₂O (as given in Huang, J. Chem. Theory Comput., 20, 7990, 2024). A shift uses no measured value. The valence edge of Si is its bulk's, at the layer's middle in the clean stack, in each functional's own bands, and a crystal's includes spin–orbit coupling. Its distance from this cell's last filled level is our DFT code's, with r²SCAN's for PBEsol. A measurement from the Fermi level is higher by that level's height over the edge. An IAO charge is an atom's charge in our DFT code's intrinsic atomic orbitals, in HSE06, without the hole. Atoms keep their numbers in the clean stack. A depth counts from the plane that divides two layers, which an interface's own atoms can lie on either side of. Both interfaces are Si(001) under SiO₂. Added atoms follow the last. A change is an atom's binding energy with the defect, less its own in the clean stack. Places in Å count from the defect's centre, with z across the layers. A size check is what a cell of twice the area, relaxed again, would add to a line's initial-state part, going by the potential at that atom in our DFT code's HSE06. The values don't include it.", "mean_lines_of_the_clean_stack": [{"line": "Si 2p", "layer": "Si", "inner_atoms": 72, "of_which_a_hole_counts_in_the_mean": 1, "shift_eV": "the zero", "Si 2p binding energy from the valence edge of Si, eV": {"HSE06": 99.15, "r²SCAN": 99.28, "PBEsol": 99.6}, "standard_deviation_of_their_initial_state_shifts_in_PBEsol_eV": 0.08, "slope_of_the_layer's_initial_state_shifts_along_z_in_PBEsol_eV_per_nm": -0.02, "part of the line that is screening by the other layers, in the continuum model, eV": 0.02}, {"line": "Si 2p", "layer": "amorphous SiO₂", "inner_atoms": 17, "of_which_a_hole_counts_in_the_mean": 3, "shift_eV": {"HSE06": 4.18, "r²SCAN": 4.29, "PBEsol": 3.9}, "Si 2p binding energy from the valence edge of Si, eV": {"HSE06": 103.33, "r²SCAN": 103.57, "PBEsol": 103.5}, "standard_deviation_of_their_initial_state_shifts_in_PBEsol_eV": 0.23, "slope_of_the_layer's_initial_state_shifts_along_z_in_PBEsol_eV_per_nm": 0.71, "part of the line that is screening by the other layers, in the continuum model, eV": -0.23}, {"line": "O 1s", "layer": "amorphous SiO₂", "inner_atoms": 27, "of_which_a_hole_counts_in_the_mean": 3, "shift_eV": "the zero", "O 1s binding energy from the valence edge of Si, eV": {"HSE06": 532.31, "r²SCAN": 532.62, "PBEsol": 532.79}, "standard_deviation_of_their_initial_state_shifts_in_PBEsol_eV": 0.16, "slope_of_the_layer's_initial_state_shifts_along_z_in_PBEsol_eV_per_nm": 0.71, "part of the line that is screening by the other layers, in the continuum model, eV": -0.23}], "the_same_atoms_in_the_clean_stack": [{"atom": "Si131", "place": "1.2 Å into the amorphous SiO₂ from interface 1", "bonds_angstrom": {"O190": 1.608, "O204": 1.616, "O196": 1.624, "O191": 1.628}, "iao_charge": 1.83, "Si 2p shift, eV": {"HSE06": 3.73, "r²SCAN": 3.84, "PBEsol": 3.44}, "parts_of_PBEsol's_shift_eV": {"initial_state": 1.59, "final_state": 1.85}}, {"atom": "Si134", "place": "3.6 Å into the amorphous SiO₂ from interface 1", "bonds_angstrom": {"O145": 1.605, "O204": 1.616, "O192": 1.621, "O179": 1.621}, "iao_charge": 1.84, "Si 2p shift, eV": {"HSE06": 3.83, "r²SCAN": 3.94, "PBEsol": 3.57}, "parts_of_PBEsol's_shift_eV": {"initial_state": 1.28, "final_state": 2.29}}, {"atom": "O192", "place": "3.0 Å into the amorphous SiO₂ from interface 1", "bonds_angstrom": {"Si134": 1.621, "Si138": 1.625}, "bond_angles_degrees": [132], "iao_charge": -0.92, "O 1s shift, eV": {"HSE06": -0.17, "r²SCAN": -0.17, "PBEsol": -0.18}, "parts_of_PBEsol's_shift_eV": {"initial_state": -0.07, "final_state": -0.11}}], "with_the_defect": [{"charge": "0", "net_spin_moment_mu_B": 0, "Fermi levels at which our DFT code's HSE06 has it lowest of the charges that stayed at the defect, in eV over the valence edge of Si where that layer comes nearest, in a gap of 1.13 eV": [0.0, 1.13], "place": "2.7 Å into the amorphous SiO₂ from interface 1", "new_bonds_angstrom": {"Si131–Si134": 2.4}, "atoms_with_a_hole": [{"atom": "Si131", "which": "1.5 Å from the defect's centre", "place": "1.3 Å into the amorphous SiO₂ from interface 1", "bonds_angstrom": {"O190": 1.629, "O196": 1.633, "O191": 1.647, "Si134": 2.404}, "iao_charge": 1.37, "Si 2p shift, eV": {"HSE06": 3.1, "r²SCAN": 3.16, "PBEsol": 2.85}, "parts_of_PBEsol's_shift_eV": {"initial_state": 1.41, "final_state": 1.44}, "change_eV": {"HSE06": -0.63, "r²SCAN": -0.69, "PBEsol": -0.6}, "parts_of_PBEsol's_change_eV": {"initial_state": -0.18, "final_state": -0.42}, "size_check_eV": 0.01}, {"atom": "Si134", "which": "1.2 Å from the defect's centre", "place": "3.3 Å into the amorphous SiO₂ from interface 1", "bonds_angstrom": {"O145": 1.615, "O179": 1.637, "O192": 1.639, "Si131": 2.404}, "iao_charge": 1.4, "Si 2p shift, eV": {"HSE06": 3.11, "r²SCAN": 3.16, "PBEsol": 2.87}, "parts_of_PBEsol's_shift_eV": {"initial_state": 1.15, "final_state": 1.72}, "change_eV": {"HSE06": -0.72, "r²SCAN": -0.77, "PBEsol": -0.69}, "parts_of_PBEsol's_change_eV": {"initial_state": -0.13, "final_state": -0.56}, "size_check_eV": 0.01}, {"atom": "O192", "which": "2.5 Å from the defect's centre", "place": "2.8 Å into the amorphous SiO₂ from interface 1", "bonds_angstrom": {"Si138": 1.626, "Si134": 1.639}, "bond_angles_degrees": [132], "iao_charge": -0.92, "O 1s shift, eV": {"HSE06": -0.49, "r²SCAN": -0.49, "PBEsol": -0.49}, "parts_of_PBEsol's_shift_eV": {"initial_state": -0.13, "final_state": -0.36}, "change_eV": {"HSE06": -0.32, "r²SCAN": -0.32, "PBEsol": -0.31}, "parts_of_PBEsol's_change_eV": {"initial_state": -0.06, "final_state": -0.25}, "size_check_eV": 0.0}], "near_atoms_angstrom": {"Si134": [-0.2, 1.03, 0.61], "Si131": [-0.43, -0.32, -1.37], "O145": [0.55, 0.61, 1.97], "O179": [-1.76, 1.35, 1.0], "O190": [0.94, -0.85, -2.09], "O192": [0.48, 2.46, 0.16], "O191": [-1.47, -1.59, -1.37], "O196": [-1.04, 0.91, -2.25], "O183": [2.87, -1.03, 1.05], "Si121": [0.52, -0.15, 3.39], "Si126": [2.22, -2.2, 1.96], "O147": [1.28, -1.56, 3.11], "O166": [1.41, -3.32, 1.11], "O201": [-3.33, -1.79, 0.33], "Si125": [-3.04, -2.07, -1.26], "Si138": [-0.16, 3.89, -0.27], "Si122": [-2.45, 2.81, 1.19]}, "PBEsol's initial-state changes of the near atoms' lines, with no hole, eV": {"Si134 2p": -0.13, "Si131 2p": -0.18, "O145 1s": 0.05, "O179 1s": 0.03, "O190 1s": 0.1, "O192 1s": -0.06, "O191 1s": 0.01, "O196 1s": -0.04, "O183 1s": 0.06, "Si121 2p": 0.12, "Si126 2p": 0.05, "O147 1s": 0.01, "O166 1s": 0.04, "O201 1s": -0.05, "Si125 2p": 0.03, "Si138 2p": -0.01, "Si122 2p": 0.02}}], "agreement_of_the_functionals_on_the_changes": {"margin": 0.1, "all methods": {"on_each_atom's_sign": {"agree": 3, "disagree": 0}, "on_each_pair's_order": {"agree": 2, "disagree": 0, "too_close_to_tell": 1}}, "r²SCAN against HSE06": {"on_each_atom's_sign": {"agree": 3, "disagree": 0}, "on_each_pair's_order": {"agree": 2, "disagree": 0, "too_close_to_tell": 1}, "mean_difference": -0.0367, "mean_absolute_difference_as_percent_of_the_mean_size": 6.6, "mean_absolute_difference_in_changes_between_atoms_as_percent_of_their_mean_size": 15.0}, "PBEsol against HSE06": {"on_each_atom's_sign": {"agree": 3, "disagree": 0}, "on_each_pair's_order": {"agree": 2, "disagree": 0, "too_close_to_tell": 1}, "mean_difference": 0.0233, "mean_absolute_difference_as_percent_of_the_mean_size": 4.2, "mean_absolute_difference_in_changes_between_atoms_as_percent_of_their_mean_size": 5.0}}, "median minutes for one hole on 32 CPUs, with each functional starting from the last one's orbitals": {"PBEsol": 2.3, "r²SCAN": 3.3, "HSE06": 11.3}, "run_times": ["single points of the ground state in VASP, in PBEsol, then r²SCAN, then HSE06, 2 runs (207 to 208 atoms): 1,312 to 1,495 s each on 32 vCPUs (AMD EPYC).", "single points with a core hole in VASP, in PBEsol, then r²SCAN, then HSE06, 13 runs (207 to 208 atoms): 771 to 1,185 s each on 32 vCPUs (AMD EPYC, Intel Xeon)."]}